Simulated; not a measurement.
{"material": "amorphous Sn₅₈Ga₃₀W₁₂ oxide", "nominal_atomic_percent": {"Ga": 10.1, "O": 66.33, "Sn": 19.53, "W": 4.04}, "how_its_cells_were_made": "The learned potential PET-MAD-S 1.6 cooled 6 melts of about 99 atoms (starting temperature 3300 to 3700 K) at 74 to 82 K/ps, with its pressure corrected to DFT's, to 45% of their starting temperature, and then to 300 K in a few ps. VASP, in r²SCAN+rVV10 without spin, then relaxed each glass's atoms and volume at 0 K. Springs kept the hot anions from pairing. So fast a quench leaves more disorder than a real glass has, and the composition may really crystallise or unmix.", "cell": "Number 4 of 6. One cell's values scatter about the glass's.", "atoms_in_the_cell": {"Ga": 10, "O": 65, "Sn": 19, "W": 4}, "structure": {"method": "A learned potential's quench, last relaxed in r²SCAN+rVV10 by our DFT code.", "cubic_cell_side_angstrom": 10.672, "positions_angstrom": {"Ga": [[2.39, 1.02, 6.03], [3.7, 10.54, 0.08], [5.61, 9.18, 2.39], [8.32, 10.47, 0.47], [4.28, 1.57, 2.92], [6.24, 6.26, 0.68], [0.88, 10.61, 8.82], [0.62, 7.21, 8.53], [2.43, 5.85, 6.41], [1.68, 4.11, 9.2]], "O": [[4.86, 4.21, 7.43], [6.86, 7.86, 7.77], [9.48, 6.86, 8.54], [0.67, 2.26, 2.74], [10.21, 6.19, 5.72], [2.53, 2.83, 8.18], [9.56, 8.91, 0.98], [2.69, 1.62, 4.2], [2.51, 8.1, 1.77], [3.98, 6.85, 6.95], [6.18, 1.7, 2.05], [1.79, 10.25, 10.51], [0.96, 10.51, 2.28], [5.09, 9.53, 7.16], [6.39, 1.98, 7.68], [3.53, 8.65, 9.1], [4.15, 1.57, 6.47], [1.33, 7.95, 6.95], [6.42, 5.6, 5.9], [10.13, 5.04, 1.72], [7.4, 9.83, 1.96], [3.09, 5.28, 9.94], [7.55, 8.32, 4.24], [10.44, 9.19, 8.88], [0.6, 1.52, 5.54], [8.14, 5.77, 3.55], [8.55, 0.05, 7.46], [8.23, 2.6, 5.4], [2.18, 5.22, 2.51], [10.25, 7.71, 3.38], [4.8, 2.93, 10.23], [4.85, 9.19, 0.63], [8.33, 3.74, 0.18], [4.8, 5.5, 3.92], [0.56, 1.61, 9.42], [1.43, 5.57, 7.92], [3.28, 1.01, 1.4], [7.62, 1.33, 10.2], [9.22, 0.57, 3.74], [5.13, 10.67, 3.49], [7.02, 0.43, 5.39], [3.23, 9.94, 5.38], [0.71, 9.7, 4.66], [9.82, 1.04, 0.75], [4.23, 6.33, 1.37], [9.03, 2.69, 7.96], [7.14, 5.04, 8.93], [7.59, 9.38, 9.71], [5.86, 4.53, 1.18], [6.44, 7.39, 2.16], [1.27, 7.42, 10.28], [3.75, 3.3, 2.65], [9.54, 8.62, 6.17], [8.42, 3.02, 2.74], [2.88, 4.3, 5.42], [10.48, 4.24, 9.63], [2.0, 6.95, 4.83], [2.14, 10.59, 7.55], [0.08, 4.2, 4.32], [8.12, 6.61, 0.59], [1.97, 3.24, 0.33], [4.74, 0.4, 9.34], [5.38, 6.99, 9.76], [5.59, 2.54, 4.44], [4.69, 8.11, 3.81]], "Sn": [[3.31, 7.22, 10.51], [4.41, 2.32, 8.35], [6.59, 2.82, 0.46], [0.83, 8.84, 1.11], [6.32, 6.8, 4.26], [4.95, 4.11, 5.4], [3.16, 8.82, 7.05], [8.42, 7.99, 2.4], [8.86, 5.45, 9.83], [1.26, 1.44, 0.93], [7.34, 1.63, 3.75], [3.68, 4.27, 0.93], [5.85, 6.04, 7.83], [5.1, 10.67, 5.52], [1.97, 3.57, 3.69], [8.67, 8.72, 8.03], [5.67, 9.12, 9.12], [3.25, 6.78, 3.19], [9.47, 2.39, 9.91]], "W": [[7.96, 1.67, 6.94], [0.09, 7.71, 5.2], [0.31, 0.61, 3.96], [9.39, 4.49, 3.16]]}}, "density": {"method": "The volume that VASP's r²SCAN+rVV10 gave after the learned potential's quench.", "known_error": "It was 4% from the measured density (root mean square) in 45 oxide glasses and dense films.", "g_per_cm3": 6.46}, "thermal_conductivity": {"method": "Calculated by the harmonic theory of Allen and Feldman, in r²SCAN+rVV10 without spin, by our plane-wave PAW DFT code. That relaxed the cell's atoms again at its volume, to 0.003 eV/Å, and found its force constants by perturbation theory, at 500 eV and Γ. They were interpolated to 4×4×4 wavevectors, with the long-ranged forces of the Born charges. A mode's diffusivity sums its couplings to the others by the heat flux, and we gave that sum's delta function a Gaussian's standard deviation of 1.1 meV, which is four spacings of the lower half of the modes. The modes have Bose–Einstein statistics, and the structure is frozen at every temperature. Anharmonicity, the long free paths of sound waves, any electrons' heat and a film's interfaces are left out.", "known_error": "It usually reads low, and it failed its check on films. For about 55 bulk oxide glasses at room temperature, it gave a median 0.8 of the measured value, and 0.65 to 1.1 for eight in ten. About a quarter of those were measured as diffusivities, which we multiplied by our own heat capacities. For 19 oxide and nitride films the median was 0.8 too, but that range was 0.5 to 1.6, and it predicted the changes between one laboratory's films no better than assuming none. In–Zn and In–Ga–Zn oxides read 0.45 to 0.75, and no oxide of Hf or Zr could be checked. Other temperatures are nearly unchecked, and the cold values can be much lower still, as Si₃N₄'s was at 100 K.", "at_300_k_w_per_m_k": 0.799, "along_x_y_and_z_at_300_k_w_per_m_k": [0.822, 0.802, 0.773], "by_temperature_w_per_m_k": {"100 K": 0.416, "150 K": 0.568, "200 K": 0.673, "250 K": 0.747, "300 K": 0.799, "400 K": 0.864, "500 K": 0.899, "600 K": 0.921}}, "dielectric_response": {"method": "Perturbation theory in r²SCAN+rVV10 by our DFT code, on a shifted 2×2×2 mesh, with the ions' part from the harmonic modes at Γ. One soft mode can dominate that part in a cell.", "known_error": "These weren't themselves checked against measurements. In 356 oxide cells both constants were a median 2% above those of a method in VASP, whose static constant erred by about 25% against measured oxides. That one was 1.6 to 1.8 times too high for five of nine films with much La or Zr, and only 0.4 to 0.6 of the four highest measured constants, those of Nb₂O₅, SrTa₂O₆, LaLuO₃ and a bismuth borate.", "electronic_dielectric_constant": 4.14, "static_dielectric_constant": 14.5, "mean_born_charges_e": {"Ga": 3.14, "O": -2.03, "Sn": 4.2, "W": 5.18}}, "run_times": ["r²SCAN+rVV10 relaxation, perturbation theory with a field and Allen–Feldman sums in our DFT code (98 atoms): 770 s on 16 vCPUs (AMD EPYC)."]}